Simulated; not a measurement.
{"formula": "Ca3Ir4Si4", "space_group": "I-43m", "property": "surface energy and work function", "of": {"face": "(2 1 1)", "terminations": ["Ca (out of CaIrSi), with Si at 0.81 Å beneath it as cut", "IrSi (out of CaIrSi), with 2 Ir at 0.84 Å beneath it as cut"]}, "method": {"name": "r²SCAN on a slab", "program": "dft", "known_error": "In our r²SCAN tests, work functions were 0.2 eV too low on average and up to 0.7 (37 faces of 16 crystals), and five elements' mean surface energies within 21% of measurement; compounds' are untested."}, "notes": ["The surface stress is rough: in our test on one face of a metal, it went from 0.8 to 1.9 N/m with the mesh and the thickness.", "The cut shares one plane's atoms unevenly between the two sides, and a face that ends in a whole plane can have very different values.", "The slab's two sides differ, so its energy and stress are their means, and any pair of numbers is in the order of the terminations.", "The slab is bare and stoichiometric. A learned potential (PET-OMat) chose its cut and starting positions, from which r²SCAN relaxed it, with its middle held. A reconstruction may have been missed, and no other thickness was tried.", "The values leave out spin–orbit coupling."], "values": {"mean_surface_energy_J_per_m2": 1.59, "work_function_eV": [2.95, 4.28], "mean_tensile_surface_stress_averaged_over_directions_N_per_m": 0.9, "outer_atoms_move_out_from_slab_middle_A": [{"Ca": -0.26}, {"Si": -0.13, "Ir": -0.2}]}, "structure": {"cell": {"a": 7.421}, "sites": [["Ca", "6b", 0, 0.5, 0.5], ["Ir", "8c", 0.139, 0.139, 0.139], ["Si", "8c", 0.3167, 0.3167, 0.3167]], "relaxed_in": "r²SCAN", "starting_structure": "a measured one from the Crystallography Open Database", "slab": {"atoms": 44, "thickness_A": 12.1, "surface_cell": {"a": 6.43, "b": 10.5, "gamma": 90.0}}}, "ground_state": {"method": "r²SCAN", "program": "dft", "energy_above_hull_meV_per_atom": 0, "magnetic_order": "none"}, "notes_on_the_results": {"notes": ["The cut breaks 8.9 Ca–Si (3.04 Å), 8.9 Ir–Si (2.28 to 2.44 Å), 7.4 Ca–Ir (3.05 Å), 5.9 Ca–Ca (3.71 Å) and 4.4 Ir–Ir (2.92 Å) bonds per nm², besides 8.9 Ca–Si (3.59 Å) contacts, for the two new faces together.", "Another cut of this face gives 1.58 J/m², as the mean of its two sides."]}, "run_times": {"this_property": ["The learned potential PET-OMat, first guess at the structure, which DFT may not use (11 atoms): 12 s on 4 vCPUs (AMD EPYC).", "The learned potential PET-OMat, screening and relaxations of candidate slabs, 3 runs (at most 112 atoms): from 48 s (1 face) to 5.7 min (7 faces) on 16 vCPUs (AMD EPYC), summing to 8.2 min.", "r²SCAN relaxation in a fixed cell, 6 runs (cell with vacuum): from 30 s (33 atoms, 25 k-points, 5 steps) to 3.6 min (66 atoms, 15 k-points, 5 steps) on 16 vCPUs (AMD EPYC), summing to 10 min.", "r²SCAN single point, 9 runs: from 29 s (22 atoms, 81 k-points, cell with vacuum) to 4.2 min (66 atoms, 32 k-points, cell with vacuum) on 16 vCPUs (AMD EPYC), summing to 16 min.", "r²SCAN single point, 2 runs (11 atoms): 4.4 min (1,152 k-points) and 4.5 min (1,053 k-points) on 4 vCPUs (AMD EPYC).", "Together these used 9.9 vCPU-hours.", "These runs were for 6 cuts of its faces together."]}}